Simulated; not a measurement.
{"formula": "Ba3Zn6Si4TeO20", "space_group": "C2/m", "property": "surface energy and band edges", "of": {"face": "(1 1 -1)", "terminations": ["Ba, with BaO at 0.18 Å beneath it as cut", "BaO, with O at 0.44 Å beneath it as cut"]}, "method": {"name": "r²SCAN on a slab", "program": "dft"}, "notes": ["The cut parts a slightly buckled plane of atoms, and a face that ends in the whole plane can have very different values.", "The slab's two sides differ, so its energy and stress are their means, and any pair of numbers is in the order of the terminations.", "The slab is bare and stoichiometric. A learned potential (PET-OMat) chose its cut.", "The values leave out spin–orbit coupling.", "The remaining notes are on the crystal's structure and ground state.", "The gap in r²SCAN is typically 20 to 30% too narrow, by our tests."], "caution": "Some of these results are doubtful; see the notes after them.", "values": {"mean_surface_energy_J_per_m2": null, "ionisation_energy_eV": null, "electron_affinity_eV": null}, "structure": {"cell": {"a": 15.968, "b": 11.499, "c": 5.139, "beta": 107.24}, "sites": [["Ba", "2a", 0, 0, 0], ["Ba", "4i", 0.2873, 0, 0.2514], ["Zn", "4h", 0, 0.3444, 0.5], ["Zn", "8j", 0.1435, 0.2798, 0.1717], ["Si", "8j", 0.1498, 0.131, 0.6575], ["Te", "2b", 0, 0.5, 0], ["O", "4i", 0.1101, 0, 0.5346], ["O", "4i", 0.4298, 0, 0.633], ["O", "8j", 0.0707, 0.3818, 0.8931], ["O", "8j", 0.09, 0.2258, 0.4488], ["O", "8j", 0.141, 0.1362, 0.9639], ["O", "8j", 0.2493, 0.3657, 0.3406]], "relaxed_in": "r²SCAN", "starting_structure": "a calculated one from the Materials Project", "slab": {"atoms": 170, "thickness_A": 23.5, "surface_cell": {"a": 9.84, "b": 9.94, "gamma": 79.1}}}, "ground_state": {"method": "r²SCAN", "program": "dft", "energy_above_hull_meV_per_atom": 0, "magnetic_order": "none"}, "notes_on_the_results": {"notes": ["As cut, the slab has an electric field inside, from a polar cut or from charge that passes between its sides, and it wasn't relaxed. Another termination of this face needn't have one. Such a field tilts a slab's levels, and makes its energy depend on its thickness. So its figures are unreliable, and none is given as a value.", "The cut breaks 9.4 Ba–O (2.53 to 2.80 Å) and 8.3 Zn–O (1.96 to 2.32 Å) bonds per nm², besides 3.1 Ba–O (3.36 to 3.49 Å) contacts, for the two new faces together."], "on_the_method": {"known_error": "None applies, since it gives no value."}}, "run_times": {"this_property": ["The learned potential PET-OMat, first guess at the structure, which DFT may not use (34 atoms): 18 s on 4 vCPUs (Intel Xeon).", "The learned potential PET-OMat, screening and relaxations of candidate slabs, 5 runs: from 1.9 min (at most 128 atoms, 1 face) to 20 min (at most 128 atoms, 13 faces) on 16 vCPUs (AMD EPYC), summing to 35 min.", "r²SCAN single point, 26 runs: from 17 s (68 atoms, 3 k-points, cell with vacuum) to 16 min (170 atoms, 36 k-points, cell with vacuum) on 16 vCPUs (Intel Xeon), summing to 80 min.", "r²SCAN single point (34 atoms, 32 k-points): 22 s on 4 vCPUs (Intel Xeon).", "r²SCAN relaxation in a fixed cell, 9 runs (cell with vacuum): from 48 s (68 atoms, 8 k-points, 5 steps) to 10 min (102 atoms, 32 k-points, 6 steps) on 16 vCPUs (Intel Xeon), summing to 22 min.", "r²SCAN single point with band energies, 4 runs (102 atoms, cell with vacuum): from 2.7 min (8 k-points, bands at 18 k-points) to 8.0 min (66 k-points, bands at 22 k-points) on 16 vCPUs (Intel Xeon), summing to 18 min.", "r²SCAN single point with band energies, 2 runs (34 atoms, bands at 1 k-point): 12 s (12 k-points) and 14 s (18 k-points) on 4 vCPUs (Intel Xeon).", "HSE06 single point with band energies (34 atoms, 12 k-points, bands at 1 k-point): 27 s on 16 vCPUs (AMD EPYC).", "HSE06 single point, 4 runs (68 atoms, cell with vacuum): from 1.7 min (3 k-points) to 8.3 min (12 k-points) on 16 vCPUs (Intel Xeon), summing to 15 min.", "Together these used 45 vCPU-hours.", "These runs were for 6 cuts of its faces together."]}}